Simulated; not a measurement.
{"formula": "Pt2GaTe3", "space_group": "P-3m1", "property": "one free layer's structure and bands, and the energy to peel it off the crystal", "method": {"name": "r²SCAN+rVV10, with HSE06 for the gap that is marked so", "program": "dft", "known_error": "In our tests its exfoliation energies lay within the wide scatter of measurements for three crystals and 35% under the one measurement for a fourth, the gaps of 11 monolayers were on average a fifth narrower than tunnelling spectra give on a substrate (which itself narrows them), and the ionisation energies of three dichalcogenides were within 0.15 eV of the usual values on a substrate, so that with the narrow gaps their affinities came out 0.4 to 0.6 eV too large, while wide-gap BN's ionisation energy was 1.5 eV too small. Those tests were all without HSE06."}, "notes": ["The layer's other figures leave out spin–orbit coupling.", "The layer was relaxed with about 14 Å of vacuum between its images, keeping its symmetry, and wasn't tested for distortions or unstable vibrations. Its cell is converged to about 0.3% by its stress, with any steps made between relaxations in fixed cells.", "The space group and the ground state are the bulk crystal's, as are the sizes of the errors in the later notes, though their warnings about the method hold for the layer too."], "caution": "Some of these results are doubtful; see the notes after them.", "structure": {"free_layer": {"layer_group_in_its_standard_setting": "p-3m1", "cell": {"a": 7.843, "b": 7.843, "gamma": 120.0}, "columns": ["element", "x", "y", "height_Å"], "atoms": [["Pt", 0.0, 0.0, 0.0], ["Pt", 0.0, 0.5, 0.0], ["Pt", 0.5, 0.0, 0.0], ["Pt", 0.5, 0.5, 0.0], ["Ga", 0.3333, 0.6667, -1.276], ["Ga", 0.6667, 0.3333, 1.276], ["Te", 0.3359, 0.1679, -1.405], ["Te", 0.8321, 0.1679, -1.405], ["Te", 0.8321, 0.6641, -1.405], ["Te", 0.1679, 0.3359, 1.405], ["Te", 0.1679, 0.8321, 1.405], ["Te", 0.6641, 0.8321, 1.405]], "relaxed_in": "r²SCAN+rVV10"}, "bulk_crystal": {"cell": {"a": 7.922, "c": 5.285}, "sites": [["Pt", "1a", 0, 0, 0], ["Pt", "3e", 0.5, 0, 0], ["Ga", "2d", "1/3", "2/3", 0.2505], ["Te", "6i", 0.1703, 0.8297, 0.7413]], "relaxed_in": "r²SCAN+rVV10", "starting_structure": "a calculated one from the Alexandria database"}}, "values": {"exfoliation_energy_meV_per_Å2": 33.3, "exfoliation_energy_meV_per_atom": 151, "layer_band_gap_eV": 0.65, "layer_gap_is_direct": false, "layer_least_direct_gap_eV": 1.17, "layer_valence_top_at": "a point 0.3 of the way from Γ to K", "layer_conduction_bottom_at": "K", "layer_band_gap_hse06_eV": 0.87, "layer_band_gap_with_spin_orbit_eV": 0.61, "layer_ionisation_energy_eV": 4.8, "layer_electron_affinity_eV": 4.15, "layer_magnetic_order": "none", "layer_thickness_between_outermost_nuclei_Å": 2.81, "layer_strain_when_freed_percent": -1.0, "layer_spacing_in_the_crystal_Å": 5.29, "shortest_contact_between_layers_Å": 3.43}, "ground_state": {"method": "r²SCAN+rVV10", "program": "dft", "energy_above_hull_meV_per_atom": 78, "magnetic_order": "none"}, "notes_on_the_results": {"notes": ["Where the edges lie is less sure than the gap, since other valleys may come close.", "In HSE06, by the DFT code, at the same positions and without spin–orbit coupling, the layer's gap is 0.87 eV, indirect by 0.57 eV. The crystal's gap in HSE06 is zero.", "In the DFT code's r²SCAN+rVV10, the layer's gap is 0.61 eV with spin–orbit coupling and 0.65 eV without.", "The shortest contact between the crystal's layers is Ga–Te, which may be partly a chemical bond, unlike those in the van der Waals crystals of our tests."]}, "run_times": {"this_property": ["r²SCAN+rVV10 single point, 12 runs (12 atoms, 637 k-points): 12 to 79 s each on 16 vCPUs, summing to 7.4 min.", "r²SCAN+rVV10 single point, 3 runs (12 atoms, cell with vacuum): from 13 s (16 k-points) to 26 s (49 k-points) on 4 vCPUs (Intel Xeon), summing to 62 s.", "r²SCAN+rVV10 relaxation in a fixed cell, 3 runs (12 atoms, 49 k-points, cell with vacuum): from 14 s (6 steps) to 15 s (5 steps) on 16 vCPUs (Intel Xeon), summing to 44 s.", "r²SCAN+rVV10 single point with band energies, 6 runs (12 atoms, 16 k-points, cell with vacuum): from 12 s (bands at 21 k-points) to 46 s (bands at 28 k-points) on 16 vCPUs, summing to 2.5 min.", "HSE06 single point with band energies (12 atoms, 18 k-points, bands at 4 k-points, cell with vacuum): 1.9 min on 32 vCPUs (Intel Xeon).", "HSE06 single point with band energies (12 atoms, 60 k-points, bands at 6 k-points): 37 s on 16 vCPUs (AMD EPYC).", "HSE06 single point (12 atoms, 18 k-points, cell with vacuum): 63 s on 32 vCPUs (Intel Xeon).", "HSE06 single point (12 atoms, 60 k-points): 19 s on 16 vCPUs (AMD EPYC).", "r²SCAN+rVV10+SOC single point with band energies (12 atoms, 36 k-points, bands at 11 k-points, cell with vacuum): 17 s on 16 vCPUs (AMD EPYC).", "Together these used 4.8 vCPU-hours."]}}